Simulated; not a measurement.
{"formula": "Mg3RhIn3", "space_group": "P6_3/mmc", "property": "Bader charges", "method": {"name": "r²SCAN, with Bader's analysis of the density", "program": "our DFT code", "known_error": "In our tests on over 100 crystals, our DFT code's and VASP's mean charges of an element differed by 0.01 e in the median, and by about 0.3 e at most, in perchlorates, where our DFT code's match a calculation with all the electrons."}, "notes": ["A Bader charge is not an oxidation state: in a salt it's usually smaller, and in an alloy it also counts how the atoms share the space.", "Our own script averages the atoms' charges, and gives any maximum of the density on a bond between two like atoms of a non-metal or metalloid to those atoms.", "Electrons between the atoms, as in an electride, count as an atom's unless the density has a maximum there."], "values": {"mean_charges_e": {"Mg": 1.49, "Rh": -3.16, "In": -0.43}, "mean_basin_volumes_Å3": {"Mg": 6.8, "Rh": 37.5, "In": 29.0}}, "structure": {"cell": {"a": 8.678, "c": 4.451}, "sites": [["Mg", "6h", 0.5569, 0.1138, 0.25], ["Rh", "2c", "1/3", "2/3", 0.25], ["In", "6h", 0.1495, 0.299, 0.25]], "relaxed_in": "r²SCAN", "starting_structure": "a calculated one from the Alexandria database"}, "ground_state": {"method": "r²SCAN", "program": "our DFT code", "energy_above_hull_meV_per_atom": 42, "magnetic_order": "none"}, "run_times": {"this_property": ["Our DFT code, r²SCAN single point with Bader charges (14 atoms, 396 k-points): 42 s on 4 vCPUs (AMD EPYC)."]}}